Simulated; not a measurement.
{"formula": "Na3PmTb2Se6", "space_group": "C2/m", "property": "relaxed structure and formation energy", "method": {"name": "r²SCAN+rVV10", "program": "our DFT code"}, "notes": ["A learned potential took the relaxation's first steps, and DFT finished it. No distortion of lower symmetry was looked for, except any that an order of spins or orbitals brings, so the crystal may be unstable against one.", "The hull is built from a list of measured and predicted phases of these elements, in the same method. Most of those were relaxed by a learned potential and then loosely by DFT, which in a few left the potential's cell as it was.", "The density takes Pm's mass number as 145.", "A label such as Na1 counts that element's sites, in the structure's order.", "The formation energy is relative to bcc Na, double hcp Pm, hcp Tb (taken without spin, though weak 5d moments would lower that metal by about 20 meV per atom in r²SCAN with 4f frozen) and trigonal Se.", "Our list of phases has no other structure of this formula, so none was compared.", "Pm and Tb are calculated as trivalent, with their 4f electrons held in the core, so those moments and levels are left out. Their PAW files are pslibrary's, regenerated with an added f projector that was set by agreement with VASP.", "Holding 4f in the core leaves false steps in formation energy from one lanthanide to the next. The energy above the hull mostly cancels these steps. A frozen 4f shell overstates the lanthanides' contraction. In our r²SCAN tests against measured cells, insulators' volumes were typically 2% too large with Pr or Nd and 1 to 2% too small with Dy to Tm, against 0.5% too large with Y, La or Lu.", "Promethium has no stable isotope, so this crystal is radioactive.", "The gap in r²SCAN+rVV10 is usually too narrow, but the 4f levels that are left out, above all Pr's and Tb's, can really lie inside a wide gap, and make the real one narrower still."], "structure": {"cell": {"a": 7.194, "b": 12.462, "c": 7.276, "beta": 109.25}, "sites": [["Na", "2a", 0, 0, 0], ["Na", "4g", 0, 0.3344, 0], ["Pm", "2d", 0, 0.5, 0.5], ["Tb", "4h", 0, 0.1668, 0.5], ["Se", "4i", 0.2397, 0, 0.7357], ["Se", "8j", 0.2479, 0.3306, 0.7354]], "relaxed_in": "r²SCAN+rVV10", "before_relaxation": {"source": "a calculated one from the Alexandria database", "space_group": "C2/m", "cell": {"a": 7.265, "b": 12.584, "c": 7.417, "beta": 109.07}, "sites": [["Na", "2a", 0, 0, 0], ["Na", "4g", 0, 0.3342, 0], ["Pm", "2d", 0, 0.5, 0.5], ["Tb", "4h", 0, 0.1668, 0.5], ["Se", "4i", 0.2388, 0, 0.732], ["Se", "8j", 0.2466, 0.3308, 0.7316]]}}, "values": {"formation_energy_eV_per_atom": -1.985, "energy_above_hull_meV_per_atom": 1, "band_gap_eV": 2.12, "gap_is_direct": false, "least_direct_gap_eV": 2.56, "density_g_per_cm3": 5.42, "volume_Å3_per_atom": 25.66, "magnetic_order_without_4f_moments": "none", "dimensions_of_bonding": 3, "is_polar": false, "nearest_neighbours_Å": {"Tb–Se": 2.87, "Pm–Se": 2.93, "Na–Se": 2.98}, "neighbours": {"Na1": "6 Se (2 at 2.98 and 4 at 3.03 Å) [NaSe₆ octahedron, angles 87 to 93°]", "Na2": "6 Se (2 at 2.99, 2 at 3.02 and 2 at 3.03 Å) [NaSe₆ octahedron, angles 86 to 94°]", "Pm": "6 Se at 2.93 Å [PmSe₆ octahedron]", "Tb": "6 Se (2 at 2.87 and 4 at 2.88 Å) [TbSe₆ octahedron]", "Se1": "2 Tb at 2.88 Å, 1 Pm at 2.93 Å and 3 Na (1 at 2.98 and 2 at 3.02 Å)", "Se2": "2 Tb at 2.87 and 2.88 Å, 1 Pm at 2.93 Å and 3 Na (1 at 2.99 and 2 at 3.03 Å)"}, "lowest_mixture_of_other_formulas": [{"formula": "NaTbSe2", "space_group": "R-3m", "share_of_atoms": 0.667, "formation_energy_eV_per_atom": -1.994, "structure_is_from": "the Materials Project"}, {"formula": "NaPmSe2", "space_group": "R-3m", "share_of_atoms": 0.333, "formation_energy_eV_per_atom": -1.969, "structure_is_by_analogy": true}], "energy_above_that_mixture_meV_per_atom": 1}, "notes_on_the_results": {"notes": ["Through its 6 Se, each Na shares edges with 6 Na, 2 Pm and 4 Tb, and corners with 2 Pm and 4 Tb. Through its 6 Se, Pm shares edges with 6 Na and 6 Tb, and corners with 6 Na. Through its 6 Se, Tb shares edges with 6 Na, 3 Pm and 3 Tb, and corners with 6 Na.", "No moments survive from a start with parallel spins.", "The band gap is indirect, from Γ to the zone-boundary point k = (0.5, 0.5, −0.5). The least direct gap lies at a point near k = (0, 0.85, 0). Here k is in the reciprocal axes of the conventional cell."], "on_the_method": {"known_error": "On compounds with a large volume per atom in our tests, it missed measured formation enthalpies by 0.06 eV per atom and volumes by 1.7% on average. Its competing phases and elements may have used any of our builds. Put on one zero, their energies agreed within 0.13 meV per atom in nine of ten, but about one magnetic run in fifty ended in another state."}}, "run_times": {"relaxation_and_ground_state": ["The learned potential PET-OMat, first guess at the structure, which DFT may not use (12 atoms): 12 s on 4 vCPUs (AMD EPYC).", "Our DFT code, r²SCAN+rVV10 single point (12 atoms, 40 k-points, spin-polarised): 48 s on 4 vCPUs (Intel Xeon).", "Our DFT code, r²SCAN+rVV10 single point (12 atoms, 135 k-points): 10 s on 16 vCPUs (Intel Xeon).", "Our DFT code, r²SCAN+rVV10 relaxation (12 atoms, 40 k-points, 5 steps): 13 s on 16 vCPUs (Intel Xeon).", "Our DFT code, r²SCAN+rVV10 single point with band energies, 2 runs (12 atoms, 36 k-points): 10 s (bands at 34 k-points) and 19 s (bands at 79 k-points) on 16 vCPUs (Intel Xeon).", "Our DFT code, r²SCAN+rVV10 single point with band energies (12 atoms, 36 k-points, bands at 8 k-points): 19 s on 4 vCPUs (Intel Xeon).", "Together these used 19 vCPU-minutes."]}}